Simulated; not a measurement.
{"property": "hyperfine couplings of a paramagnetic defect, as ESR and ENDOR would see them", "host": "wurtzite AlN", "formula": "AlN", "defect": "Sc on a site of Al next to Si on a site of Al", "symbol": "Sc_Al–Si_Al", "charge": 0, "spin_S": "1/2", "method": "Every coupling is calculated by DFT, and not measured, in the plane-wave PAW program VASP 6.6.1 (a patched build), with the tensors as in Szász, Hornos, Marsman and Gali (Phys. Rev. B 88, 075202). Each is under its method's name: the screened hybrid HSE06; DD-PBE0, an unscreened hybrid with a share of 1/ε∞ = 0.236 of exact exchange (with ε∞ from r²SCAN in our DFT code); the meta-GGA r²SCAN; or the GGA PBEsol. With less exact exchange a trapped carrier tends to spread further. The cell has 160 sites, on r²SCAN's lattice from our DFT code, with the Γ point alone, a cutoff of 400 eV and the PAW files Al_GW, N, Sc_sv and Si_GW. The starting structure and the spin came from an earlier search over sites, shapes and spins, in r²SCAN and HSE06 in our DFT code. HSE06 relaxed it at that spin, aiming at forces under 0.05 eV/Å. Each method was then made self-consistent at that one structure and spin, from HSE06's orbitals. To show the one k-point's error, which is probably smaller in the hybrids, PBEsol was also run on a 2×2×2 Monkhorst–Pack mesh. The contact term includes VASP's perturbative term for the core's polarisation at N and Sc, which VASP finds with a GGA's potential in every method. It leaves out the frozen core's polarisation at Al and Si. The calculation is scalar-relativistic, with no spin–orbit coupling, and so has no g shift and no orbital term. It has no vibrations either. Nuclear spins, moments and abundances are from EasySpin's table, after Stone (IAEA INDC(NDS)-0658 and 0650).", "lab_check": "Couplings of a host's own d metal, or of a guest like it, with spin in its d shell are hardly checked, and may be as poor as those of other transition metals. For transition-metal guests' own nuclei, the method missed its check against 28 measured couplings: HSE06's median error in a coupling's size was 39%, with 8 within 30%. DD-PBE0's was 39%, r²SCAN's 51% and PBEsol's 48%. Even the 16 d³ and d⁵ ions of V to Fe, which have little orbital moment, were all too small in size in HSE06, by 30 to 57%. The 5 d⁷ and d⁸ ions of Co, Ni and Cu, whose orbital term is left out, were all too large, by 15 to 216%. For nuclei other than transition-metal guests' own, the method passed its check against 73 measured couplings of 45 centres: HSE06's median error in a coupling's size was 7%, with 65 within 30%. DD-PBE0's was 7%, r²SCAN's 10% and PBEsol's 19%. HSE06's median error in 16 measured quadrupole couplings' sizes was 8%, and 58 of 71 centres had the point group of their source's model. Signs weren't checked, and many of the measured values were read from abstracts or from others' tables. Another 8 measured centres have no finished calculation.", "known_error": "In tests in HSE06 on a few centres, the largest coupling of the atom with the most spin changed by up to 7% in a cell twice as large (5 centres, in SiC, AlN, Si₃N₄ and HfO₂), by up to 3% with a higher cutoff and finer grids (9 centres), and by under 1% when relaxed further (10). In the first two of those tests, weaker couplings changed by up to 11% and 6%. All of those were at the Γ point. For five more centres in smaller cells of InGaZnO₄, In₂O₃ and ZnO, three of them at a mean-value point, the higher cutoff and finer grids changed none by over 4%. In narrower gaps the spin reaches further, and the errors are larger: for Se⁺ in Si, in PBEsol, 512 sites on a mesh changed the nearest Si's coupling by about 20%, and a weaker one by over a factor of two. Each PAW file was tested on a few small radicals or free ions, against all-electron X2C in PySCF in the same functional, with the coupling's operator by our own code. Each isotope below has VASP's error in a for the worst test with s-like spin, and for the worst with pure p or d spin, whose a comes from polarisation alone, where there was such a test. Those errors are percentages of the all-electron HSE06 value, and a positive one lies on the side away from zero. With p or d spin, much of r²SCAN's and PBEsol's difference from HSE06 in a is this error in the core's treatment, so b and the atoms' spins compare the functionals more fairly. The field gradients weren't tested in that way. Quadrupole couplings of B, Zn, Ga, Ge and In may be somewhat off. Searching 61 defects again, with three times the random moves, found a lower state at 7 of their 183 stable charges (4%).", "definitions": "Couplings are for H = S·A·I, with the state's whole spin S, and include the sign of the isotope's magnetic moment. The isotropic part a is the contact term. The axial part b is half of the dipolar principal value of largest size, so an axial tensor has a + 2b along its axis and a − b across it. At g = 2, 28.0 MHz splits a line by 1 mT. Vzz is the electric field gradient's principal value of largest size, and η is |Vxx − Vyy|/|Vzz|. In the methods other than HSE06, b and Vzz are from the principal values whose axes lie nearest to HSE06's. An atom's spin is the net spin, in electrons, of all the space that is nearer to it than to any other atom, so a vacancy's is shared among its neighbours. The parts by angular momentum are those within its PAW sphere, which misses much of a diffuse orbital and can take in some of a neighbour's. Places are in Å from the defect's middle. They and the axes are in the Cartesian frame of the primitive cell below. A small v is a vacancy.", "notes": ["Spin lies in the d shell of Sc. Except in high-spin d⁵ and octahedral d³, the missing orbital term can change its couplings by up to a factor of three, or even their sign.", "The quadrupole coupling of Al may be somewhat too small, through its PAW file."], "structure_in_HSE06": {"in_words": "One Sc lies on a 4-fold site of Al, with 4 N at 2.05 to 2.13 Å. One Si lies on a 4-fold site of Al, with 4 N at 1.71 to 1.79 Å. Those two atoms are 3.18 Å apart.", "atoms_as_element_x_y_z_spin": ["Sc -1.59 -0.06 -0.01 0.36", "Si 1.59 0.06 0.01 0.01", "N 0.28 -0.83 -0.64 0.05", "N 3.05 -0.77 -0.53 0.00", "N 1.55 1.76 -0.54 0.00", "N 1.54 0.06 1.80 0.00", "N -3.34 -0.91 -0.66 0.03", "N -1.58 0.08 2.08 0.02", "N -1.57 1.99 -0.60 0.01"]}, "spin_on_all_atoms_by_element": {"HSE06": {"Al": 0.35, "N": 0.27, "Sc": 0.36, "Si": 0.01}, "DD-PBE0": {"Al": 0.35, "N": 0.27, "Sc": 0.36, "Si": 0.01}, "r²SCAN": {"Al": 0.35, "N": 0.29, "Sc": 0.34, "Si": 0.01}, "PBEsol": {"Al": 0.38, "N": 0.32, "Sc": 0.28, "Si": 0.02}, "PBEsol on the mesh": {"Al": 0.36, "N": 0.29, "Sc": 0.34, "Si": 0.02}}, "isotopes": {"⁴⁵Sc": {"I": "7/2", "γ/2π_MHz/T": 10.359, "Q_barn": -0.22, "natural_abundance_percent": 100.0, "tests_on_radicals": {"with pure d spin": {"all_electron_a_in_HSE06_MHz": -230, "VASP's_error_percent": {"HSE06": 3, "r²SCAN": -24, "PBEsol": 4}}, "with s-like spin": {"all_electron_a_in_HSE06_MHz": 1569, "VASP's_error_percent": {"HSE06": -4, "r²SCAN": 1, "PBEsol": -4}}, "VASP's_error_in_b_in_HSE06_percent": 13}}, "²⁹Si": {"I": "1/2", "γ/2π_MHz/T": -8.465, "natural_abundance_percent": 4.6832, "tests_on_radicals": {"with s-like spin": {"all_electron_a_in_HSE06_MHz": -416, "VASP's_error_percent": {"HSE06": 1, "r²SCAN": -5, "PBEsol": 2}}, "with pure p spin": {"all_electron_a_in_HSE06_MHz": -145, "VASP's_error_percent": {"HSE06": 3, "r²SCAN": -15, "PBEsol": 8}}, "VASP's_error_in_b_in_HSE06_percent": -1}}, "²⁷Al": {"I": "5/2", "γ/2π_MHz/T": 11.103, "Q_barn": 0.1466, "natural_abundance_percent": 100.0, "tests_on_radicals": {"with s-like spin": {"all_electron_a_in_HSE06_MHz": 640, "VASP's_error_percent": {"HSE06": -1, "r²SCAN": -5, "PBEsol": 0}}, "with pure p spin": {"all_electron_a_in_HSE06_MHz": -118, "VASP's_error_percent": {"HSE06": 4, "r²SCAN": 11, "PBEsol": -4}}, "VASP's_error_in_b_in_HSE06_percent": 0}}, "¹⁴N": {"I": "1", "γ/2π_MHz/T": 3.078, "Q_barn": 0.02044, "natural_abundance_percent": 99.632, "tests_on_radicals": {"with s-like spin": {"all_electron_a_in_HSE06_MHz": 127, "VASP's_error_percent": {"HSE06": 2, "r²SCAN": 13, "PBEsol": 5}}, "with pure p spin": {"all_electron_a_in_HSE06_MHz": 26.2, "VASP's_error_percent": {"HSE06": 6, "r²SCAN": 67, "PBEsol": 22}}, "VASP's_error_in_b_in_HSE06_percent": 3}}}, "about_the_shells": "No symmetry was imposed on the runs. The approximate point group has those of the crystal's operations that keep the nearby atoms within 0.07 Å (0.2 Å in a flexible network, if its bonds match), and the main spins and their couplings within 15%, in HSE06 or on a mesh if one was run. Spins and tensors are averaged over it, since the supercell and its k-point often have less symmetry than the defect. Where they split like nuclei by more than that, the group found is too low. A shell is the nuclei of one element that lie about as far from the defect's middle and whose principal values match within about 5% of the largest, by symmetry or by chance. Its values are their mean, and its place, neighbours and axis are those of one of them. Only the defect's own atoms, those with the most spin and the most strongly coupled are given, and none that lies nearly as close to the defect's image in the next cell. The values are for one frozen structure, whose spin can be gathered on fewer atoms than ESR finds. A real centre that hops or tunnels between like distortions shows their average, and one on another of the host's sites may differ.", "approximate_point_group": "C1", "shells": [{"nucleus": "⁴⁵Sc", "count": 1, "role": "the defect's own and the one with the most spin in HSE06", "place_Å": "-1.59 -0.06 -0.01", "neighbours": "4 N at 2.05 to 2.13 Å", "spin_on_each_atom": {"HSE06": 0.359, "DD-PBE0": 0.358, "r²SCAN": 0.345, "PBEsol": 0.284, "PBEsol on the mesh": 0.335}, "spin_in_its_sphere_in_HSE06": {"s": 0.011, "p": 0.034, "d": 0.245}, "isotropic_a_MHz": {"HSE06": 70.2, "DD-PBE0": 70.3, "r²SCAN": 97.7}, "core's_part_of_a_in_HSE06_MHz": -47.7, "axial_b_MHz": {"HSE06": 35.7, "DD-PBE0": 35.8, "r²SCAN": 34.7, "PBEsol": 28.6, "PBEsol on the mesh": 34.6}, "principal_values_in_HSE06_MHz": [142, 42.5, 26.4], "axis_of_b_in_HSE06": "0.01 0.98 -0.22", "quadrupole_coupling_eQVzz/h_MHz": {"HSE06": -20.9, "DD-PBE0": -21.0, "r²SCAN": -20.1, "PBEsol": -17.3, "PBEsol on the mesh": -20.0}, "η_in_HSE06": 0.79}, {"nucleus": "²⁹Si", "count": 1, "role": "the defect's own", "place_Å": "1.59 0.06 0.01", "from_the_nearest_atom_with_the_most_spin_Å": 3.18, "neighbours": "4 N at 1.71 to 1.79 Å", "spin_on_each_atom": {"HSE06": 0.015, "DD-PBE0": 0.015, "r²SCAN": 0.015, "PBEsol": 0.016, "PBEsol on the mesh": 0.017}, "spin_in_its_sphere_in_HSE06": {"s": 0.004, "p": 0.004, "d": 0.002}, "isotropic_a_MHz": {"PBEsol": -50.2, "PBEsol on the mesh": -38.2}, "axial_b_MHz": {"HSE06": -1.77, "DD-PBE0": -1.77, "r²SCAN": -1.81, "PBEsol": -1.56, "PBEsol on the mesh": -1.93}, "principal_values_in_HSE06_MHz": [-39.3, -34.2, -33.7], "axis_of_b_in_HSE06": "0.37 0.11 0.92"}, {"nucleus": "²⁷Al", "count": 1, "place_Å": "-0.09 -2.59 0.05", "from_the_nearest_atom_with_the_most_spin_Å": 2.94, "neighbours": "4 N at 1.90 to 1.94 Å", "spin_on_each_atom": {"HSE06": 0.157, "DD-PBE0": 0.157, "r²SCAN": 0.154, "PBEsol": 0.13, "PBEsol on the mesh": 0.149}, "spin_in_its_sphere_in_HSE06": {"s": 0.004, "p": 0.022, "d": 0.017}, "isotropic_a_MHz": {"HSE06": 35.4, "DD-PBE0": 36.1, "r²SCAN": 42.4, "PBEsol": 46.1, "PBEsol on the mesh": 44.5}, "axial_b_MHz": {"HSE06": 11.4, "DD-PBE0": 11.4, "r²SCAN": 11.4, "PBEsol": 9.31, "PBEsol on the mesh": 11.1}, "principal_values_in_HSE06_MHz": [58.2, 24.1, 23.9], "axis_of_b_in_HSE06": "0.79 -0.57 -0.21", "quadrupole_coupling_eQVzz/h_MHz": {"HSE06": -2.75, "DD-PBE0": -2.75, "r²SCAN": -2.59, "PBEsol": -2.79, "PBEsol on the mesh": -2.62}, "η_in_HSE06": 0.81}, {"nucleus": "¹⁴N", "count": 1, "place_Å": "-1.57 -3.59 -0.61", "from_the_nearest_atom_with_the_most_spin_Å": 3.58, "neighbours": "4 Al at 1.86 to 1.90 Å", "spin_on_each_atom": {"HSE06": 0.061, "DD-PBE0": 0.061, "r²SCAN": 0.062, "PBEsol": 0.055, "PBEsol on the mesh": 0.059}, "spin_in_its_sphere_in_HSE06": {"s": 0.011, "p": 0.026}, "isotropic_a_MHz": {"HSE06": 35.9, "r²SCAN": 39.0, "PBEsol": 39.7, "PBEsol on the mesh": 34.6}, "core's_part_of_a_in_HSE06_MHz": -1.33, "axial_b_MHz": {"HSE06": 2.07, "DD-PBE0": 2.08, "r²SCAN": 2.16, "PBEsol": 1.67, "PBEsol on the mesh": 1.97}, "principal_values_in_HSE06_MHz": [40.1, 34.0, 33.7], "axis_of_b_in_HSE06": "0.06 0.93 0.36", "quadrupole_coupling_eQVzz/h_MHz": {"HSE06": -0.15, "DD-PBE0": -0.15, "r²SCAN": -0.13, "PBEsol": -0.12, "PBEsol on the mesh": -0.14}, "η_in_HSE06": 0.78}, {"nucleus": "²⁷Al", "count": 1, "place_Å": "1.54 -3.54 2.52", "from_the_nearest_atom_with_the_most_spin_Å": 5.32, "neighbours": "4 N at 1.87 to 1.90 Å", "spin_on_each_atom": {"HSE06": 0.009, "DD-PBE0": 0.009, "r²SCAN": 0.01, "PBEsol": 0.011, "PBEsol on the mesh": 0.01}, "spin_in_its_sphere_in_HSE06": {"s": 0.004, "p": 0.003, "d": 0.001}, "isotropic_a_MHz": {"PBEsol": 42.6, "PBEsol on the mesh": 32.4}, "axial_b_MHz": {"HSE06": 1.21, "DD-PBE0": 1.21, "r²SCAN": 1.25, "PBEsol": 0.92, "PBEsol on the mesh": 1.23}, "principal_values_in_HSE06_MHz": [36.1, 32.5, 32.4], "axis_of_b_in_HSE06": "0.88 -0.46 0.06", "quadrupole_coupling_eQVzz/h_MHz": {"HSE06": 2.08, "DD-PBE0": 2.08, "r²SCAN": 2.03, "PBEsol": 1.87, "PBEsol on the mesh": 1.98}, "η_in_HSE06": 0.92}, {"nucleus": "²⁷Al", "count": 1, "place_Å": "-1.57 -5.34 0.02", "from_the_nearest_atom_with_the_most_spin_Å": 5.29, "neighbours": "4 N at 1.86 to 1.91 Å", "spin_on_each_atom": {"HSE06": 0.011, "DD-PBE0": 0.011, "r²SCAN": 0.012, "PBEsol": 0.013, "PBEsol on the mesh": 0.012}, "spin_in_its_sphere_in_HSE06": {"s": 0.003, "p": 0.003, "d": 0.001}, "isotropic_a_MHz": {"HSE06": 31.1, "DD-PBE0": 31.3, "r²SCAN": 33.4, "PBEsol": 41.2, "PBEsol on the mesh": 33.2}, "axial_b_MHz": {"HSE06": 1.52, "DD-PBE0": 1.53, "r²SCAN": 1.57, "PBEsol": 1.3, "PBEsol on the mesh": 1.56}, "principal_values_in_HSE06_MHz": [34.1, 29.7, 29.4], "axis_of_b_in_HSE06": "0.01 -0.68 0.74", "quadrupole_coupling_eQVzz/h_MHz": {"HSE06": 2.3, "DD-PBE0": 2.3, "r²SCAN": 2.22, "PBEsol": 2.12, "PBEsol on the mesh": 2.09}, "η_in_HSE06": 0.51}, {"nucleus": "²⁷Al", "count": 1, "place_Å": "-4.69 -3.53 2.51", "from_the_nearest_atom_with_the_most_spin_Å": 5.29, "neighbours": "4 N at 1.87 to 1.90 Å", "spin_on_each_atom": {"HSE06": 0.007, "DD-PBE0": 0.007, "r²SCAN": 0.007, "PBEsol": 0.008, "PBEsol on the mesh": 0.006}, "spin_in_its_sphere_in_HSE06": {"s": 0.003, "p": 0.002}, "isotropic_a_MHz": {"PBEsol": 33.7, "PBEsol on the mesh": 21.7}, "axial_b_MHz": {"HSE06": 0.87, "DD-PBE0": 0.88, "r²SCAN": 0.91, "PBEsol": 0.67, "PBEsol on the mesh": 0.86}, "principal_values_in_HSE06_MHz": [27.2, 24.6, 24.6], "axis_of_b_in_HSE06": "0.88 0.48 -0.03", "quadrupole_coupling_eQVzz/h_MHz": {"HSE06": 2.54, "DD-PBE0": 2.55, "r²SCAN": 2.48, "PBEsol": 2.34, "PBEsol on the mesh": 2.41}, "η_in_HSE06": 0.72}, {"nucleus": "²⁷Al", "count": 1, "place_Å": "-3.08 -2.62 0.03", "from_the_nearest_atom_with_the_most_spin_Å": 2.97, "neighbours": "4 N at 1.87 to 1.94 Å", "spin_on_each_atom": {"HSE06": 0.1, "DD-PBE0": 0.1, "r²SCAN": 0.098, "PBEsol": 0.084, "PBEsol on the mesh": 0.095}, "spin_in_its_sphere_in_HSE06": {"p": 0.011, "d": 0.011}, "isotropic_a_MHz": {"HSE06": 0.25, "DD-PBE0": 0.76, "r²SCAN": 3.07, "PBEsol": 10.8, "PBEsol on the mesh": 8.7}, "axial_b_MHz": {"HSE06": 6.54, "DD-PBE0": 6.56, "r²SCAN": 6.5, "PBEsol": 5.49, "PBEsol on the mesh": 6.47}, "principal_values_in_HSE06_MHz": [13.3, -6.38, -6.2], "axis_of_b_in_HSE06": "0.80 0.53 0.29", "quadrupole_coupling_eQVzz/h_MHz": {"HSE06": -3.47, "DD-PBE0": -3.47, "r²SCAN": -3.26, "PBEsol": -3.31, "PBEsol on the mesh": -3.22}, "η_in_HSE06": 0.27}], "agreement_between_methods": {"about": "Each is against HSE06. The overlap is 1 − Σ|s − s′|/Σ(|s| + |s′|) over all atoms, and is 1 where their spins are the same. The counts and the mean are over the shells above that have a principal value of 5 MHz or more in HSE06, and the mean is of the changes' sizes, in the principal value whose axis lies nearest to that of HSE06's largest. DD-PBE0 has nearly HSE06's share of exact exchange in this host, so their agreement is little test.", "DD-PBE0": {"overlap_of_the_atoms'_spins": 1.0, "shells_with_the_same_sign_of_a": "8 of 8", "same_strongest_shell": true, "mean_change_in_the_largest_principal_value_percent": 1}, "r²SCAN": {"overlap_of_the_atoms'_spins": 0.97, "shells_with_the_same_sign_of_a": "8 of 8", "same_strongest_shell": true, "mean_change_in_the_largest_principal_value_percent": 11}, "PBEsol": {"overlap_of_the_atoms'_spins": 0.86, "shells_with_the_same_sign_of_a": "8 of 8", "same_strongest_shell": true, "mean_change_in_the_largest_principal_value_percent": 26}}, "host_crystal": {"space_group": "P6_3mc", "primitive_cell_Å": ["3.1071 0.0000 0.0000", "-1.5536 2.6908 0.0000", "0.0000 0.0000 4.9789"], "supercell_matrix": [[-4, 0, 0], [1, -2, 2], [2, 5, 0]], "nearest_image_Å": 12.4}, "run_times": ["a rough start in PBEsol or PBEsol+U, an HSE06 relaxation, and the couplings in HSE06 and then in the three other methods, and in PBEsol on a mesh, in VASP (160 atoms): 2,791 s on 16 vCPUs (AMD EPYC)."]}